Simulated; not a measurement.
{"formula": "RuSe2", "space_group": "C2/m", "property": "band gap", "method": {"name": "HSE06, without phonons or spin–orbit coupling, but for the values that name the coupling", "program": "dft", "known_error": "In our tests on 13 compounds of Ru, Rh or Os without moments, to which it gave under 2.3 eV, HSE06's gap was always wider than the measured one, by 0.35 eV on average."}, "notes": ["HSE06's band edges were sought on its k-mesh, at points where the ground state's bands lie at or near their edges, and where its own levels pointed to a narrower gap. So a place that symmetry doesn't fix is usually taken from those bands, and is only rough.", "The change that spin–orbit coupling makes to the gap is from HSE06 made self-consistent with it.", "Coordinates of k are in the reciprocal axes of the conventional cell."], "caution": "The crystal's structure or ground state is in some doubt; see the notes after the results.", "structure": {"cell": {"a": 11.501, "b": 7.142, "c": 8.058, "beta": 133.6}, "sites": [["Ru", "4g", 0, 0.2289, 0], ["Ru", "4i", 0.1979, 0, 0.974], ["Se", "4i", 0.0846, 0, 0.2974], ["Se", "4i", 0.5007, 0, 0.2007], ["Se", "8j", 0.2073, 0.2411, 0.7564]], "relaxed_in": "r²SCAN+rVV10", "starting_structure": "a calculated one from the Alexandria database"}, "values": {"band_gap_eV": 0.31, "gap_type": "indirect", "valence_top_at": "near k = (0.21, 0, −0.13)", "conduction_bottom_at": "zone-boundary point k = (0, 0, 0.5)", "least_direct_gap_eV": 0.66, "least_direct_gap_at": "near k = (0.26, 0, −0.16)", "band_gap_with_spin_orbit_eV": 0.29, "valence_top_with_spin_orbit_at": "near k = (0.26, 0, −0.16)", "least_direct_gap_with_spin_orbit_eV": 0.66}, "measured": ["Measured on RuSe2 (Pa-3): band gap 0.9 eV.", "Measured on RuSe2 (Pa-3): optical gap 1.0 eV (300 K, direct)."], "ground_state": {"method": "r²SCAN+rVV10", "program": "dft", "energy_above_hull_meV_per_atom": 154, "band_gap_eV": 0.0, "magnetic_order": "none"}, "notes_on_the_results": {"notes": ["The remaining notes are on the crystal's structure and ground state.", "The crystal lies 154 meV per atom above another structure of this formula, a measured one (COD 9014395) in space group Pa-3.", "The ground state's bands, in r²SCAN+rVV10, touch or overlap only slightly, and that functional can close a real gap."]}, "run_times": {"this_property": ["HSE06 single point with band energies, 9 runs (12 atoms): from 21 s (45 k-points, bands at 9 k-points) to 1.9 min (4×4×4 k-mesh, bands at 14 k-points) on 16 vCPUs, summing to 7.8 min.", "HSE06 single point, 3 runs (12 atoms): from 23 s (3×3×3 k-mesh) to 38 s (45 k-points) on 16 vCPUs (Intel Xeon), summing to 96 s.", "r²SCAN+SOC single point with band energies (12 atoms, 108 k-points, with a search for the band edges over many further k-points): 41 s on 16 vCPUs (Intel Xeon).", "HSE06+SOC single point with band energies, 3 runs (12 atoms, 45 k-points): from 3.5 min (bands at 3 k-points) to 6.2 min (bands at 15 k-points) on 32 vCPUs (Intel Xeon), summing to 16 min.", "r²SCAN single point, 2 runs (12 atoms): 11 s (45 k-points) and 28 s (180 k-points) on 4 vCPUs (Intel Xeon).", "r²SCAN single point (12 atoms, 360 k-points): 28 s on 16 vCPUs (Intel Xeon).", "r²SCAN single point with band energies, 3 runs (12 atoms, 192 k-points): from 13 s (bands at 14 k-points) to 38 s (bands at 242 k-points) on 16 vCPUs (Intel Xeon), summing to 69 s.", "Together these used 11 vCPU-hours."]}}